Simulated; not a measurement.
{"formula": "Zn5MnO4(BO3)2", "space_group": "Pmc2_1", "property": "Bader charges", "method": {"name": "r²SCAN+U (U = 1.7 eV on Mn), with Bader's analysis of the density", "program": "our DFT code", "known_error": "In our tests on over 100 crystals, our DFT code's and VASP's mean charges of an element differed by 0.01 e in the median, and by about 0.3 e at most, in perchlorates, where our DFT code's match a calculation with all the electrons."}, "notes": ["Sites are numbered by element in the order of the structure's list, and are given only where an element's atoms differ by 0.05 e or more.", "A Bader charge is not an oxidation state: in a salt it's usually smaller, and in an alloy it also counts how the atoms share the space.", "Our own script averages the atoms' charges, and gives any maximum of the density on a bond between two like atoms of a non-metal or metalloid to those atoms.", "Electrons between the atoms, as in an electride, count as an atom's unless the density has a maximum there.", "The remaining notes are on the crystal's structure and ground state.", "r²SCAN+U can choose the wrong magnetic order, or give one to a crystal that really has none."], "caution": "The crystal's structure or ground state is in some doubt; see the notes after the results.", "values": {"mean_charges_e": {"Zn": 1.39, "Mn": 1.95, "B": 2.41, "O": -1.37}, "charges_of_unlike_sites_e": {"O1": -1.27, "O2": -1.24, "O3": -1.14, "O4": -1.17, "O5": -1.51, "O6": -1.51, "O7": -1.49, "O8": -1.51, "O9": -1.43, "O10": -1.42}, "mean_basin_volumes_Å3": {"Zn": 8.6, "Mn": 7.4, "B": 1.6, "O": 12.1}}, "structure": {"cell": {"a": 3.032, "b": 9.362, "c": 12.264}, "sites": [["Zn", "2a", 0, 0.2423, 0], ["Zn", "2a", 0, 0.2451, 0.2798], ["Zn", "2a", 0, 0.2411, 0.5606], ["Zn", "2b", 0.5, 0.0197, 0.16], ["Zn", "2b", 0.5, 0.229, 0.7749], ["Mn", "2b", 0.5, 0.4939, 0.3971], ["B", "2b", 0.5, 0.0261, 0.418], ["B", "2b", 0.5, 0.4891, 0.1442], ["O", "2a", 0, 0.131, 0.702], ["O", "2a", 0, 0.1555, 0.1371], ["O", "2a", 0, 0.367, 0.4239], ["O", "2a", 0, 0.3761, 0.8669], ["O", "2b", 0.5, 0.0983, 0.5152], ["O", "2b", 0.5, 0.1038, 0.3235], ["O", "2b", 0.5, 0.1231, 0.9186], ["O", "2b", 0.5, 0.3662, 0.6429], ["O", "2b", 0.5, 0.4133, 0.2426], ["O", "2b", 0.5, 0.4157, 0.0454]], "relaxed_in": "r²SCAN+U (U = 1.7 eV on Mn)", "starting_structure": "a calculated one from the Materials Project"}, "ground_state": {"method": "r²SCAN+U", "program": "our DFT code", "energy_above_hull_meV_per_atom": 77, "magnetic_order": "ferromagnetic", "kind_of_order_is_decided_in_this_method": false}, "notes_on_the_results": {"notes": ["The remaining notes are on the crystal's structure and ground state.", "The magnetic order is undecided, since the lowest states are too close to rank with confidence.", "The ground state's Fermi level lies about 1.4 eV below a gap of about 0.4 eV, with 4 holes between them for every 36 atoms.", "The crystal comes out as a metal with its U, which suits insulators: a U favours moments, and an order of charges or orbitals that would open a gap can be missed."]}, "run_times": {"this_property": ["Our DFT code, r²SCAN+U single point with Bader charges (36 atoms, 256 k-points, spin-polarised): 7.2 min on 16 vCPUs (Intel Xeon)."]}}